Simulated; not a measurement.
{"formula": "MgZn2Al3", "space_group": "Immm", "property": "optical response and colour of a metal", "method": {"name": "r²SCAN", "program": "dft", "known_error": "In our tests on 21 metals, its reflectance near 633 nm missed the measured one by 4 percentage points in the median, but by 19 to 28 in copper, TiN and AuAl₂, and in an earlier test by 38 in VN."}, "notes": ["The spectrum is that of independent particles, without local fields or spin–orbit coupling. The free electrons' damping isn't calculated, but taken as 0.1 eV. The transitions between bands are smeared by 0.1 eV, and their lifetimes, which would smooth peaks and dips, are left out.", "A reflectance is a flat surface's at normal incidence, and the colour is that of its mirror reflection in daylight. They and ε are means over polarisations. The film is free-standing and has that mean ε, and the sunlight is AM1.5G. The sphere is far smaller than the wavelength, and a value for a range is a mean over photon energy.", "The lowest plasmon is taken as the first energy at which ε₁ rises through zero with an ε₂ under 2, or under 5 if that zero is sharp. The strongest peak of energy loss can lie far higher. Over 8 eV ε₁ often grazes zero, so the plasmon can be many eV wide, and another zero could have counted. Its energy hasn't been tested against measurement."], "structure": {"cell": {"a": 4.076, "b": 8.168, "c": 12.36}, "sites": [["Mg", "4i", 0, 0, 0.371], ["Zn", "4g", 0, 0.3512, 0], ["Zn", "4j", 0.5, 0, 0.1943], ["Al", "4h", 0, 0.3356, 0.5], ["Al", "8l", 0, 0.2139, 0.1798]], "relaxed_in": "r²SCAN", "starting_structure": "a calculated one from the Alexandria database"}, "values": {"unscreened_plasma_energy_of_free_electrons_eV": 6.41, "least_unscreened_plasma_energy_over_polarisations_eV": 5.99, "polarisation_of_plasmon_and_onset": "along a", "lowest_plasmon_eV": 13.88, "interband_onset_eV": null, "reflectance_percent": {"450 nm": 81, "550 nm": 75, "633 nm": 73, "650 nm": 72}, "permittivity_at_633_nm": {"ε1": -17, "ε2": 48}, "interband_ε2": {"0.5 eV": 64, "0.75 eV": 57, "1 eV": 51, "1.25 eV": 49, "1.5 eV": 50, "2 eV": 47, "3 eV": 14, "5 eV": 2.2}, "plasmonic_quality_−ε1/ε2_at_633_nm": 0.35, "colour_CIELAB": {"L*": 90, "a*": -1, "b*": -4, "C*": 4}, "sunlight_absorbed_by_an_opaque_piece_percent": 25, "daylight_through_a_10_nm_film_percent": 7, "width_of_hyperbolic_range_eV": 0.0, "absorption_of_a_small_sphere_in_water_um2_per_um3": {"400 to 700 nm": 5.5, "700 to 1350 nm": 2.8}, "mean_interband_ε2_from_800_to_2500_nm": 53}, "ground_state": {"method": "r²SCAN", "program": "dft", "energy_above_hull_meV_per_atom": 78, "magnetic_order": "none"}, "notes_on_the_results": {"notes": ["The free electrons' plasma energy is 6.41 eV (6.9 along a, 6.3 along b and 6.0 along c). The plasmon is given for light polarised along a, where the crystal conducts best. That polarisation's ε₁ first rises through zero at 1.72 eV, but with an ε₂ of 37 that is too damped to count as a plasmon. The lowest zero that is sharp, or has little loss, is the plasmon at 13.88 eV.", "For light polarised along a, the ε₂ of the transitions between bands is already over 1 at 0.3 eV, the lowest energy that is looked at, so no onset is given. A clear window, in which it stays under 1 just above the plasmon, is looked for only where the plasmon lies under 5 eV.", "At 633 nm, depending on the polarisation, it reflects 69% along a, 73% along b and 76% along c, a contrast of 7 points.", "The absorption of a small sphere of it in water has no strong, clear peak between 0.5 and 5 eV, but rises to 54 μm² per μm³ by 5 eV. The sphere's plasmon needs ε₁ near −3.5 and a small ε₂.", "From 1.33 eV to 1.55 eV, ε₁ is negative for one polarisation and positive for another, and that is the widest of several such stretches. But to count as hyperbolic it has to be larger in size than ε₂ in both, and no such range is 0.05 eV wide. Within that stretch it comes nearest at 1.44 eV, where ε is −9.2 + 40i along a, −20 + 59i along b and 4.2 + 57i along c."]}, "run_times": {"this_property": ["r²SCAN single point with independent-particle optics (12 atoms, 288 k-points, 72-point k-mesh for the optics, 106 bands, k·p interpolation between the k-points): 86 s on 4 vCPUs (AMD EPYC)."]}}